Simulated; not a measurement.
{"material": "amorphous In₆₇Si₁₅Sn₁₀Zn₈ oxide", "family": "amorphous oxide semiconductors", "design": {"base": "In", "second": "Si", "second_percent": 15, "third": "Zn", "third_percent": 8, "fourth": "Sn", "fourth_percent": 10}, "nominal_atomic_percent": {"In": 25.92, "O": 61.32, "Si": 5.8, "Sn": 3.87, "Zn": 3.09}, "method": "The learned potential PET-MAD-S 1.6 cooled 6 melts of about 100 atoms (starting temperature 3200 to 3400 K) at 70 to 76 K/ps, with its pressure corrected to DFT's, to 45% of their starting temperature, and then to 300 K in a few ps. r²SCAN+rVV10 then relaxed each glass's atoms and volume at 0 K. Springs kept the hot anions from pairing. So fast a quench leaves more disorder than a real glass has, and the composition may really crystallise or unmix. VASP then calculated the cells in r²SCAN+rVV10 at one k-point, without spin. A cell counts as relaxed if no force is over 0.15 eV/Å. A learned potential proposes how the ions follow a strain or a field, and directions in which it slides are pinned. That can leave one cell's modulus a fifth too high. The moduli are Voigt's averages, an upper bound. Neighbours are counted within 1.32 times the cation's usual distance to its three nearest anions, and their means are over the cations. The mean bond length averages each kind of bond's median. The formation energy is from the elements' crystals and molecules, whose runs had their own cutoff and k-meshes, with no correction. The electrons' responses are plain r²SCAN's. ε∞ is from our DFT code, by perturbation theory on a 3×3×3 mesh, with the cells as VASP had relaxed them. The ions' part of κ is VASP's, with Born charges from a finite field at one k-point. The spectrum is VASP's, of independent electrons on a 3×3×3 mesh, with the empty bands raised by HSE06's shift. Tauc's line is fitted where α is 30,000 to 200,000 per cm, and no gap is given where it ends well below the cells' lowest transitions. The index is at 633 nm, from our DFT code's ε∞, with that spectrum's dispersion.", "check_against_measurements": {"summary": "Against measurements on dense films and bulk glasses of oxides and oxynitrides, this method's mean error, and its root-mean-square error in a change, were: density 1% low and 5% (45 cases); Young's modulus 18% low and 21% (29 cases); index 1% high and 3% (34 cases); dielectric constant κ 3% low and 37% (76 cases); Tauc gap 13% low and 23% (31 cases, and 1 with no value). Over amorphous materials of all sorts, they were 1% high and 2% for 50 bond lengths, and 1% high and 13% for 53 coordination numbers. No formation energy or thermal conductivity was compared. Those cases had ε∞ from VASP's finite field at one k-point, so the index and κ with our DFT code's ε∞ haven't been compared with measurements.", "properties": {"density": {"bar": "met", "least_change_taken_as_resolved": "12%"}, "Young's modulus": {"bar": "missed, with an error in a change of 21% (23% among films), against a bar of 11% and 64% for predicting no change", "least_change_taken_as_resolved": "26%"}, "refractive index": {"bar": "missed, with an error in a change of 4.1% among films, against a bar of 3.5% and 19% for predicting no change", "least_change_taken_as_resolved": "7%"}, "dielectric constant κ": {"bar": "missed, with an error in a change of 37% (45% among films), against a bar of 15% and 90% for predicting no change", "least_change_taken_as_resolved": "57%"}, "mean bond length": {"bar": "missed, with an error in a change of 2.7% among films, against a bar of 2% and 22% for predicting no change", "least_change_taken_as_resolved": "4%"}, "mean coordination number": {"bar": "missed, with an error in a change of 13% (15% among films), against a bar of 10% and 69% for predicting no change", "least_change_taken_as_resolved": "17%"}}}, "density_g_per_cm3": {"mean": 6.148, "standard_error": 0.043, "cells": 6}, "youngs_modulus_gpa": {"mean": 109.168, "standard_error": 3.946, "cells": 6}, "refractive_index": {"mean": 2.063, "standard_error": 0.004, "cells": 4}, "static_dielectric_constant": {"mean": 13.213, "standard_error": 0.578, "cells": 4}, "mean_coordination": {"mean": 5.356, "standard_error": 0.022, "cells": 6}, "mean_bond_length_angstrom": {"mean": 2.079, "standard_error": 0.002, "cells": 6}, "formation_energy_ev_per_atom": {"mean": -1.973, "standard_error": 0.006, "cells": 6}, "reuss_lower_bound_on_youngs_modulus_gpa": 102.515, "neighbours": {"In": {"O": {"number": 5.731, "median_distance_angstrom": 2.16}}, "O": {"In": {"number": 2.423, "median_distance_angstrom": 2.16}, "Si": {"number": 0.388, "median_distance_angstrom": 1.637}, "Sn": {"number": 0.352, "median_distance_angstrom": 2.056}, "Zn": {"number": 0.22, "median_distance_angstrom": 2.005}}, "Si": {"O": {"number": 4.086, "median_distance_angstrom": 1.637}}, "Sn": {"O": {"number": 5.652, "median_distance_angstrom": 2.056}}, "Zn": {"O": {"number": 4.263, "median_distance_angstrom": 2.005}}}, "notes_on_the_results": {"remarks": ["HSE06's highest filled and lowest empty levels at Γ, which may be a defect's, lie 2.40, 2.45, 2.35, 2.46 eV apart in the cells. It puts the six levels on each side of the gap 1.11 eV further apart, on average, than r²SCAN does.", "No Tauc gap is given, since the fitted line ends below the cells' lowest transitions.", "The cells' own indices are 2.070, 2.056, 2.070, 2.058, and those cells' mean density is 6.190 g/cm³."]}, "run_times": ["r²SCAN response to a field in our DFT code, 4 runs (98 to 101 atoms): 26 to 33 s each on one H100."]}